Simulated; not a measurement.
{"formula": "Ca3Fe4Si4", "space_group": "I-43m", "property": "orbital make-up of the electronic states", "method": {"name": "r²SCAN, with Löwdin's projections of the states", "program": "our DFT code", "known_error": "In our tests on 61 crystals, our DFT code and VASP agreed within 0.05 eV on a centre and 1 point on a share nine times in ten, but another choice of orbitals often changes a share by 10 to 60% of itself, and typically moves a centre by 0.1 eV, or by 0.3 for an early metal's d and 0.7 for a metal's p."}, "notes": ["Our DFT code projects the states on free atoms' orbitals, made orthogonal by Löwdin's method, and our own script averages over energy, so counts and shares are approximate.", "A shell's centre is the mean energy of the middle 80% of its filled states, over all its element's atoms, and its marks are the means around their 10% and 90% points. Its count includes its share of the bonds, so a formally empty shell has one too.", "Energies are from the Fermi level, and states are counted down to −12 eV, or −17 for Si 3p. A shell may have gaps between its marks, so its centre is a mean and needn't be a level. Weight in a distant band can pull a mark far out, and the centre too.", "Densities of states are of both spins, and are converged to about 5%, except beside narrow peaks and in dips. Those at the Fermi level are averaged over about 0.1 eV, so beside a steep edge they take in its tail.", "The rest of the states lies in shells that aren't named, such as most elements' outer s, or in no orbital, as between the atoms. Most metals' empty p shells aren't projected on, so their neighbours' counts and shares take in part of that weight.", "The empty d shell of Ca is projected on for the shares, and not for the counts.", "The d shell of Ca is wide enough to take in part of the neighbours' states, so its weight at the Fermi level can be too high.", "The remaining notes are on the crystal's structure and ground state.", "r²SCAN puts the magnetic metals Cr, Fe and Co too low in energy beside many of their compounds, so one that has been made can seem unstable, most of all where that element is among its competing phases.", "r²SCAN can give a metal moments that are too large, or that the real one lacks, and can choose the wrong order."], "structure": {"cell": {"a": 7.326}, "sites": [["Ca", "6b", 0, 0.5, 0.5], ["Fe", "8c", 0.122, 0.122, 0.122], ["Si", "8c", 0.3058, 0.3058, 0.3058]], "relaxed_in": "r²SCAN", "starting_structure": "a calculated one from the Alexandria database"}, "values": {"filled_shells": {"Fe 3d": {"electrons_per_atom": 6.8, "centre_eV": -2.74, "lower_mark_eV": -4.5, "upper_mark_eV": -0.8}, "Si 3p": {"electrons_per_atom": 3.6, "centre_eV": -2.78, "lower_mark_eV": -4.9, "upper_mark_eV": -0.8}}, "states_at_the_fermi_level_per_eV_per_atom": 0.71, "mean_states_per_eV_per_atom_in_ranges_from_the_fermi_level": {"−1.5 to 0 eV": 0.64, "−0.3 to 0 eV": 0.4, "0 to 0.3 eV": 0.79, "0 to 1.5 eV": 0.56}, "shares_at_the_fermi_level_percent": {"Fe 3d": 68, "Si 3p": 16, "Ca 3d": 10, "the rest": 7}, "states_at_the_fermi_level_per_eV_per_atom_of_its_element": {"Ca 3d": 0.26, "Fe 3d": 1.33, "Si 3p": 0.31}}, "ground_state": {"method": "r²SCAN", "program": "our DFT code", "energy_above_hull_meV_per_atom": 84, "magnetic_order": "antiferromagnetic"}, "notes_on_the_results": {"notes": ["Within 1.5 eV of the Fermi level the density of states, per eV and atom and averaged over about 0.1 eV, is highest (1.03) at −0.90 eV. It stays above half of that from −1.13 to −0.68 eV. Within 1.5 eV of the Fermi level it is lowest (0.27) at −0.20 eV."]}, "run_times": {"this_property": ["Our DFT code, r²SCAN single point with density of states, 2 runs (22 atoms, 5×5×5 k-mesh, 9×9×9 k-mesh for the density of states, spin-polarised): 43 to 46 s each on 16 vCPUs (AMD EPYC).", "Of these, the runs added for the analysis of the shells (methods run: r²SCAN) used 12 vCPU-minutes.", "Of these, the runs added for the analysis of the Fermi level (methods run: r²SCAN) used 11 vCPU-minutes.", "A calculation may also rest on runs that weren't added for it."]}}